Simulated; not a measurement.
{"formula": "La2IrPd3In2", "space_group": "P3m1", "property": "orbital make-up of the electronic states", "method": {"name": "r²SCAN, with Löwdin's projections of the states", "program": "our DFT code", "known_error": "In our tests on 61 crystals, our DFT code and VASP agreed within 0.05 eV on a centre and 1 point on a share nine times in ten, but another choice of orbitals often changes a share by 10 to 60% of itself, and typically moves a centre by 0.1 eV, or by 0.3 for an early metal's d and 0.7 for a metal's p."}, "notes": ["Our DFT code projects the states on free atoms' orbitals, made orthogonal by Löwdin's method, and our own script averages over energy, so counts and shares are approximate.", "A shell's centre is the mean energy of the middle 80% of its filled states, over all its element's atoms, and its marks are the means around their 10% and 90% points. Its count includes its share of the bonds, so a formally empty shell has one too.", "Energies are from the Fermi level, and states are counted down to −12 eV, or −17 for La 5d, In 5s and In 5p. A shell may have gaps between its marks, so its centre is a mean and needn't be a level. Weight in a distant band can pull a mark far out, and the centre too.", "Densities of states are of both spins, and are converged to about 5%, except beside narrow peaks and in dips. Those at the Fermi level are averaged over about 0.1 eV, so beside a steep edge they take in its tail.", "The rest of the states lies in shells that aren't named, such as most elements' outer s, or in no orbital, as between the atoms. Most metals' empty p shells aren't projected on, so their neighbours' counts and shares take in part of that weight.", "The d shell of La is wide enough to take in part of the neighbours' states, so its weight in the filled states and at the Fermi level can be too high.", "The f shell of La is empty in the free atom, so its count is mixed in from other states, and its weight in the filled states and at the Fermi level depends much on the projection.", "These states are calculated without spin–orbit coupling, which would split In 5p and Ir 5d."], "structure": {"cell": {"a": 4.631, "c": 9.445}, "sites": [["La", "1a", 0, 0, 0], ["La", "1b", "1/3", "2/3", 0.4854], ["Ir", "1a", 0, 0, 0.3144], ["Pd", "1a", 0, 0, 0.675], ["Pd", "1b", "1/3", "2/3", 0.1596], ["Pd", "1b", "1/3", "2/3", 0.8206], ["In", "1c", "2/3", "1/3", 0.2549], ["In", "1c", "2/3", "1/3", 0.7463]], "relaxed_in": "r²SCAN", "starting_structure": "a calculated one from the Open Quantum Materials Database"}, "values": {"filled_shells": {"La 5d": {"electrons_per_atom": 2.1, "centre_eV": -2.44, "lower_mark_eV": -5.5, "upper_mark_eV": -0.4}, "La 4f": {"electrons_per_atom": 0.2, "centre_eV": -2.11, "lower_mark_eV": -3.9, "upper_mark_eV": -0.4}, "Ir 5d": {"electrons_per_atom": 8.1, "centre_eV": -2.11, "lower_mark_eV": -3.8, "upper_mark_eV": -1.0}, "Pd 4d": {"electrons_per_atom": 9.3, "centre_eV": -3.06, "lower_mark_eV": -4.1, "upper_mark_eV": -1.9}, "In 5s": {"electrons_per_atom": 1.2, "centre_eV": -6.06, "lower_mark_eV": -7.3, "upper_mark_eV": -1.6}, "In 5p": {"electrons_per_atom": 2.0, "centre_eV": -2.85, "lower_mark_eV": -5.6, "upper_mark_eV": -0.4}}, "states_at_the_fermi_level_per_eV_per_atom": 0.45, "mean_states_per_eV_per_atom_in_ranges_from_the_fermi_level": {"−1.5 to 0 eV": 0.63, "−0.3 to 0 eV": 0.43, "0 to 0.3 eV": 0.46, "0 to 1.5 eV": 0.6}, "shares_at_the_fermi_level_percent": {"La 5d": 31, "In 5p": 27, "Pd 4d": 12, "Ir 5d": 10, "La 4f": 3, "In 5s": 3, "the rest": 15}, "states_at_the_fermi_level_per_eV_per_atom_of_its_element": {"La 5d": 0.56, "La 4f": 0.057, "Ir 5d": 0.34, "Pd 4d": 0.15, "In 5s": 0.048, "In 5p": 0.48}}, "ground_state": {"method": "r²SCAN", "program": "our DFT code", "energy_above_hull_meV_per_atom": 49, "magnetic_order": "none"}, "notes_on_the_results": {"notes": ["Within 1.5 eV of the Fermi level the density of states, per eV and atom and averaged over about 0.1 eV, is highest (1.25) at the lower end of that range. Within 1.5 eV of the Fermi level it is lowest (0.34) at −0.85 eV."]}, "run_times": {"this_property": ["Our DFT code, r²SCAN single point with density of states (8 atoms, 324 k-points, 1,792-point k-mesh for the density of states): 29 s on 16 vCPUs (AMD EPYC)."]}}